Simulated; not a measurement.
{"what": "The least recoil energy that knocks HfCl off a surface, as in sputtering and in the ion step of plasma atomic layer etching", "surface": "bare amorphous HfO₂, then modified (added HCl: 3 in the cell, or 2.5 per nm²)", "kick": "It's given to the group HfCl, led by its Hf, with ligands that it shared with its neighbours, along the outward normal. All its atoms get the same velocity, whereas a real collision usually hits one. Of a recoil of the Hf alone, only 83% would be the motion of the group as a whole, so its threshold could be quite different.", "series": "Other records change the material, its ending, the modifier, its coverage, the kicked atoms or the angle.", "method": "Born–Oppenheimer molecular dynamics in plane-wave PAW DFT, with r²SCAN in VASP, a cutoff of 400 eV and no dipole correction. It has Γ alone, Gaussian smearing of 0.08 eV, whose free energy it follows, and the PAW files Cl, H, Hf_pv and O.", "search": "The kicked atoms are given one common velocity, and the rest start still, at 0 K. Velocity Verlet moves them on VASP's forces, with no thermostat and a time step that keeps each move under about 0.1 Å. As bonds stretch, the electrons are solved again from spin-polarised starts, and a lower state is taken. A trial near the threshold then goes back to about where that state became the lower. The energy that it still gains is added to the outward motion of the kicked atoms and their ligands. A trial ends once the leading atom has turned back, or has come clear, with whatever it carries, by 2.5 Å more than the covalent radii's sum and at least 4 Å, or by 0.8 Å less once it's over the whole slab and pulled by under 0.2 eV/Å. One that does neither in 1.6 ps or 700 steps, or that nears the slab's next image, counts as not leaving. One that is clear counts as leaving if it has energy to spare. That is its kinetic energy along the normal, less the binding that remains and the numerical drift of the total energy, of which a hot molecule, or one with atoms that weren't kicked, is charged only its rise's share. The binding comes from the slab and the fragment calculated apart, each neutral and as it stands. Kicks are tried until one that takes it off and one that doesn't lie within 6%. That assumes that a stronger kick never does less, which can fail where the atom runs into others or can take them with it. Where that seemed likely, a weaker kick was tried too.", "limits": "This is one site and one direction, and counts only the first flight. What leaves is taken to be neutral, and the electrons stay in their lowest state that was found. Their total spin is free to change, which a real flight may be too quick for, and would then cost more. There are no vibrations, which would spread the threshold, and no spin–orbit coupling, which would lower it for a heavy open-shell atom. It isn't the ion energy at which sputtering begins, since an ion passes on only part of its energy, and that has to be turned outwards.", "check_against_measurements": "Three thresholds in r²SCAN were checked against electron-beam damage. A threshold's largest part is the energy to free an atom, which was checked by 24 elements' cohesive energies, without zero-point or spin–orbit terms. In r²SCAN those are a mean of 0.36 eV (6%) off, and the differences between elements 0.51 eV (25%), of which 94% have the right sign. The three thresholds meet the marks that were set beforehand, and those differences miss theirs, of 20%. Neither check has a surface of this sort, so it's unchecked.", "slab": "Hf₂₈Cl₃H₉O₅₉, over 119 Å². The slab was cut from a glass that the learned potential PET-MAD-S 1.6 quenched from the melt, and that r²SCAN+rVV10 relaxed to zero stress. Its lower part is held, and carries three split water molecules. That potential placed the water, and annealed the slab, and r²SCAN+rVV10 then chose among several forms. Of the surface before its modification: This is one patch of 1.2 nm² of one glass, whose sites differ from each other and from other patches'. The modified layer is the lowest, in r²SCAN+rVV10 in our DFT code, of those that learned potentials proposed after 5,541 trial structures. A plasma leaves a layer that is less ordered, and often thicker. Its lattice is r²SCAN+rVV10's, from our DFT code. Its free atoms were relaxed in r²SCAN in VASP, to a largest force of 0.02 eV/Å.", "threshold_in_r²SCAN": {"eV": 16.4, "between_eV": [16.2, 17.1], "found": "where the spare energy vanishes, by interpolation", "the_Hf_leaves_just_above_it_as": "HfClO(OH)"}, "the_kicked_atoms": {"about": "In r²SCAN, before the kick. Bonds are judged by distance, up to 1.25 times the covalent radii's sum, but none is counted between a compound's cations, and only one for an H on a non-metal. Bader's charges scatter by about 0.1 e between like atoms.", "kicked_mass_Da": 213.9, "depth_of_the_Hf_under_the_highest_atom_Å": 1.56, "bonds_to_the_rest_Å": {"Hf–O": [1.93, 1.97, 2.09, 2.2, 2.31], "Hf–Cl": [3.16], "Cl–Hf": [2.54]}, "bonds_within_the_group_Å": {"Hf–Cl": [2.77]}, "in_the_way": "Going straight, a kicked Hf would pass 1.76 Å from O 80. They're 2.09 Å apart at rest, and their covalent radii sum to 2.41. That atom is carried off too.", "Bader_charges_e": {"the_kicked_Hf": 2.57, "the_whole_group": 1.88, "mean_of_the_atoms_that_hold_it": {"Cl": -0.69, "Hf": 2.59, "O": -1.3}}, "the_slab's_gap_on_these_k_points_eV": 4.24}, "frozen_removal_energy": {"about": "The energy to take the kicked atoms far away with every atom frozen, theirs and the slab's, as single points on the r²SCAN structure. The slab and the free atoms are each neutral, and each the lowest that a few starting spins led to. The other methods start from r²SCAN's electronic states, and only rVV10 has long-range dispersion. Nothing relaxes, so it's more than a desorption energy.", "eV": {"r²SCAN": 21.28, "r²SCAN+rVV10": 21.71, "PBEsol": 21.31, "RPBE": 18.76, "HSE06": 21.24}, "the_methods": "agree that it costs energy", "spread_eV": 2.96, "spread_%_of_r²SCAN's": 13.9, "moments_in_r²SCAN_μB": {"free HfCl": 1, "the slab that is left": 3.0}}, "trials_in_r²SCAN": [{"kick_eV": 14.53, "outcome": "the Hf turned back", "after_fs": 222, "steps_calculated": 148, "highest_rise_of_the_group's_centre_Å": 3.49, "drift_of_the_total_energy_%_of_the_kick": 3.1}, {"kick_eV": 16.2, "outcome": "HfClO(OH) comes clear, but would fall back", "after_fs": 513, "steps_calculated": 475, "highest_rise_of_the_group's_centre_Å": 4.79, "binding_that_remains_eV": 0.01, "spare_eV": -0.11, "drift_of_the_total_energy_%_of_the_kick": 11.1}, {"kick_eV": 17.1, "outcome": "HfClO(OH) leaves", "after_fs": 332, "steps_calculated": 234, "highest_rise_of_the_group's_centre_Å": 5.07, "binding_that_remains_eV": 0.12, "spare_eV": 0.31, "drift_of_the_total_energy_%_of_the_kick": 4.1}, {"kick_eV": 18.06, "outcome": "HfClO(OH) leaves", "after_fs": 300, "steps_calculated": 214, "highest_rise_of_the_group's_centre_Å": 5.39, "binding_that_remains_eV": 0.23, "spare_eV": 0.8, "drift_of_the_total_energy_%_of_the_kick": 3.6}, {"kick_eV": 22.44, "outcome": "HfClO(OH) leaves", "after_fs": 220, "steps_calculated": 160, "highest_rise_of_the_group's_centre_Å": 5.65, "kinetic_energy_along_the_normal_eV": 4.07, "binding_that_remains_eV": 0.11, "spare_eV": 3.72, "drift_of_the_total_energy_%_of_the_kick": 2.6}, {"kick_eV": 25.01, "outcome": "HfClO(OH) leaves", "after_fs": 193, "steps_calculated": 129, "highest_rise_of_the_group's_centre_Å": 5.36, "kinetic_energy_along_the_normal_eV": 4.0, "binding_that_remains_eV": 0.24, "spare_eV": 3.53, "drift_of_the_total_energy_%_of_the_kick": 2.0}, {"kick_eV": 30.1, "outcome": "HfClO(OH) leaves", "after_fs": 180, "steps_calculated": 120, "highest_rise_of_the_group's_centre_Å": 5.84, "kinetic_energy_along_the_normal_eV": 7.5, "binding_that_remains_eV": 0.29, "spare_eV": 6.91, "drift_of_the_total_energy_%_of_the_kick": 1.8}], "the_slowest_flight_that_left": {"about": "In r²SCAN, after the kick of 17.1 eV. The rise, the kinetic energy and the pull are along the normal, for the centre of mass of the kicked atoms with any ligands that hung on them, less any that have broken away. Their moment is that within the PAW spheres, which hold only part of it.", "columns": ["fs", "rise_Å", "kinetic_energy_eV", "the_cell's_potential_energy_eV", "pull_back_eV_per_Å", "moment_μB"], "rows": [[13.3, 0.51, 15.31, 1.47, 5.31, 0.0], [28.3, 1.04, 12.7, 2.31, 4.42, 0.0], [43.3, 1.53, 10.59, 2.96, 4.22, 0.0], [59.8, 2.02, 9.03, 4.52, 2.54, 0.0], [77.8, 2.5, 6.81, 6.56, 6.31, 0.0], [101.8, 3.02, 3.84, 8.42, 2.26, 0.0], [130.3, 3.5, 2.04, 10.69, 6.47, 0.0], [171.96, 4.01, 0.97, 11.69, 7.21, 0.0], [235.97, 4.51, 0.64, 12.31, -0.65, 0.0], [318.62, 5.0, 0.23, 12.21, -3.01, 0.0]], "as_HfClO(OH)_comes_clear": {"angle_from_the_normal_deg": 33, "kinetic_energy_of_its_sideways_motion_eV": 0.25, "kinetic_energy_of_its_rotation_and_vibration_eV": 1.99, "kinetic_energy_of_the_slab_eV": 2.72, "largest_move_of_an_atom_of_the_slab_Å": 0.72}}, "tests_of_the_method": {"The frozen removal energy in r²SCAN on a shifted 2×2 mesh": {"eV": 21.28, "difference_eV": 0.0, "difference_%": 0.0}}, "structure": {"about": "In Å, with atoms counted from 0.", "cell": [[11.045, 0.0, 0.0], [-0.301, 10.819, 0.0], [0.0, 0.0, 25.5]], "symbols": ["O", "O", "O", "Hf", "Hf", "O", "O", "O", "Hf", "O", "Hf", "Hf", "O", "O", "O", "O", "O", "Hf", "O", "Hf", "Hf", "O", "O", "O", "O", "O", "O", "Hf", "O", "O", "Hf", "O", "Hf", "Hf", "O", "Hf", "O", "O", "O", "Hf", "O", "H", "H", "O", "H", "H", "O", "H", "H", "O", "Hf", "O", "O", "O", "O", "O", "Hf", "Hf", "O", "O", "Hf", "O", "O", "Hf", "O", "O", "O", "O", "Hf", "O", "Hf", "O", "Hf", "O", "O", "O", "O", "Hf", "O", "Hf", "O", "Hf", "Hf", "O", "O", "O", "O", "Hf", "O", "O", "O", "O", "Hf", "Cl", "Cl", "H", "Cl", "H", "H"], "positions": [[4.261, 1.958, 4.916], [9.528, 8.735, 4.066], [10.165, 4.413, 4.75], [1.026, 4.792, 4.981], [-0.088, 9.996, 4.558], [4.146, 7.474, 2.655], [6.901, 8.256, 4.61], [1.971, 3.436, 3.627], [3.057, 7.979, 4.209], [5.046, 4.194, 6.951], [2.333, 1.742, 4.914], [5.618, 2.347, 6.356], [9.872, 0.572, 5.287], [7.57, 2.533, 5.751], [1.544, 9.102, 3.87], [0.983, 5.385, 6.872], [2.018, 6.307, 4.3], [8.725, 8.243, 5.782], [9.403, 6.454, 6.39], [8.717, 4.309, 6.109], [5.617, 9.168, 6.042], [10.53, 9.066, 6.431], [4.279, 2.08, 8.061], [5.564, 0.263, 6.567], [1.72, 0.124, 5.932], [3.958, 7.954, 6.117], [6.887, 7.56, 6.973], [8.797, 1.012, 6.78], [7.66, 9.826, 6.836], [9.74, 2.813, 7.216], [-0.152, 6.857, 7.828], [7.726, 4.499, 7.956], [0.732, 10.249, 7.7], [0.517, 3.438, 7.92], [1.548, 3.061, 6.13], [6.206, 5.764, 7.69], [1.466, 8.172, 7.661], [6.846, 1.814, 8.203], [5.192, 9.052, 8.168], [3.387, 7.977, 8.179], [6.962, 5.309, 5.578], [6.879, 6.044, 4.958], [6.892, 8.544, 3.691], [1.034, 0.885, 3.479], [0.503, 1.544, 3.021], [2.618, 3.776, 3.006], [4.565, 9.685, 4.312], [4.377, 10.627, 4.22], [3.936, 6.808, 2.0], [4.217, 6.119, 8.329], [4.045, 3.973, 8.832], [9.411, 8.066, 8.847], [9.957, 0.154, 8.23], [10.327, 5.039, 8.615], [5.75, 4.35, 9.939], [2.77, 10.14, 8.541], [5.244, 0.322, 8.66], [7.389, 8.724, 8.765], [0.961, 1.469, 8.336], [3.903, 2.868, 10.851], [7.443, 3.103, 9.628], [-0.043, 3.117, 10.205], [0.474, 6.811, 9.916], [4.825, 4.704, 11.904], [6.779, 6.862, 9.389], [0.427, 9.873, 9.713], [4.352, 0.193, 10.466], [6.72, 10.426, 9.583], [10.737, 1.029, 9.954], [8.375, 4.682, 10.715], [10.358, 5.102, 10.596], [8.826, 1.74, 10.183], [2.24, 10.052, 10.698], [2.104, 3.854, 9.123], [6.435, 1.81, 10.915], [7.922, 8.618, 10.939], [3.03, 8.105, 10.242], [10.176, 8.578, 10.777], [6.19, 6.007, 12.324], [7.607, 6.57, 11.158], [5.587, 3.117, 13.032], [7.594, 11.089, 11.313], [4.768, 1.37, 12.02], [1.538, 1.182, 11.031], [9.576, 10.476, 11.288], [6.214, -0.111, 12.571], [0.938, 4.954, 11.779], [1.871, 3.202, 11.089], [9.596, 6.766, 11.631], [3.318, 5.315, 10.799], [3.078, 10.64, 12.634], [0.999, 8.57, 11.836], [1.97, 6.798, 11.37], [2.751, 2.899, 13.461], [8.219, 12.557, 13.283], [2.475, 10.689, 13.386], [3.374, 6.467, 13.463], [6.549, 3.005, 13.198], [5.886, -0.955, 12.904]], "held_atoms": [0, 1, 2, 3, 4, 5, 6, 7, 8, 9, 10, 11, 12, 13, 14, 15, 16, 17, 18, 19, 20, 21, 22, 23, 24, 25, 26, 27, 28, 29, 30, 31, 32, 33, 34, 35, 36, 37, 38, 39, 40, 41, 42, 43, 44, 45, 46, 47, 48], "kicked_atoms": [63, 96], "direction_of_the_kick": [0, 0, 1], "moves_of_over_0.2_Å_by_the_end_of_the_trial_at_17.1_eV": {"O 49": [-0.23, 0.01, -0.06], "O 51": [0.06, 0.19, -0.18], "O 52": [-0.24, 0.14, 0.14], "O 54": [0.0, 0.18, -0.28], "O 59": [-0.11, 0.22, 0.1], "Hf 63": [-0.45, 1.7, 5.25], "O 65": [-0.12, 0.16, -0.03], "O 66": [-0.08, 0.2, -0.11], "Hf 68": [-0.14, 0.15, 0.05], "O 71": [-0.09, 0.24, 0.09], "Hf 72": [-0.17, 0.17, -0.11], "O 74": [-0.03, 0.26, 0.23], "O 75": [0.07, -0.07, -0.21], "Hf 77": [-0.28, 0.11, -0.13], "O 78": [0.3, 0.62, 0.22], "O 80": [-1.82, 4.92, 3.01], "Hf 81": [-0.07, 0.27, 0.14], "Hf 82": [-0.17, 0.06, -0.17], "O 84": [-0.18, 0.11, -0.08], "O 85": [-0.15, 0.29, 0.08], "O 86": [0.13, 0.25, -0.11], "Hf 87": [0.03, 0.03, 0.21], "O 89": [-0.18, 0.99, 7.55], "O 90": [-0.12, -0.14, -0.11], "O 91": [-0.28, 0.1, 0.08], "Hf 92": [-0.35, 0.35, 0.02], "Cl 93": [-0.53, -0.13, 0.33], "Cl 94": [0.29, -0.49, 0.26], "H 95": [-0.14, -0.21, -0.12], "Cl 96": [1.73, -2.46, 4.19], "H 97": [-2.64, 5.19, 1.95], "H 98": [0.01, 0.33, 0.26]}}, "run_times": ["r²SCAN relaxation in VASP (99 atoms): 991 s on 16 vCPUs (AMD EPYC).", "single point in VASP (r²SCAN), 10 runs (94 to 99 atoms): 157 to 1,865 s each on 16 vCPUs (AMD EPYC, Intel Xeon).", "single points of a free atom or molecule in VASP, in several spin states (r²SCAN), 7 runs (2 to 5 atoms): 131 to 436 s each on 16 vCPUs (AMD EPYC, Intel Xeon).", "a leg of a r²SCAN trajectory in VASP, 31 runs (99 atoms): 452 to 5,774 s each on 16 vCPUs (AMD EPYC, Intel Xeon).", "single points in VASP (r²SCAN, r²SCAN+rVV10, PBEsol, RPBE), 2 runs (97 to 99 atoms): 362 to 1,854 s each on 16 vCPUs (AMD EPYC).", "single points of a free atom or molecule in VASP, in several spin states (r²SCAN, r²SCAN+rVV10, PBEsol, RPBE) (2 atoms): 384 s on 16 vCPUs (AMD EPYC).", "r²SCAN single point in VASP, with Bader's charges by critic2 (99 atoms): 266 s on 16 vCPUs (AMD EPYC).", "single points in VASP (r²SCAN, HSE06), 2 runs (97 to 99 atoms): 1,269 to 3,814 s each on 16 vCPUs (AMD EPYC).", "single points of a free atom or molecule in VASP, in several spin states (r²SCAN, HSE06) (2 atoms): 301 s on 16 vCPUs (Intel Xeon)."]}